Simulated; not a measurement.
{"property": "energy of a planar fault", "host": "Rh", "host_structure": "fcc", "fault": "twin lamella three spacings thick on (1 1 1)", "series": ["The twin lamella three spacings thick on (1 1 1) in fcc crystals", "Planar faults in fcc Rh"], "definition": "The energy is the excess over the perfect crystal, for each unit of the fault's area. The energy is the whole inclusion's, with both its faces.", "method": "r²SCAN, with plane waves and PAW, in a periodic cell of 12 atoms with no vacuum, and one fault in its 26 Å. The stacking defines the structure, so none was searched for. The atoms and the cell relaxed along the normal, keeping the threefold symmetry. The plane waves faded out smoothly about a cutoff of 450 eV, with Gaussian smearing of 0.2 eV, and energies are taken to zero width. It was relaxed on 23×23×3 k-points, and its energy is on 41×41×5. The DFT code's search for lower electronic states ran on each final structure, and included magnetic ones. PBEsol, RPBE and LDA repeated it as single points on r²SCAN's structures, at 360, 360 and 360 eV. The structures were scaled by 0.995 for PBEsol, 1.014 for RPBE and 0.988 for LDA, which brings the pure host to that functional's own volume. There is no spin–orbit coupling, and no vibration or temperature. Neighbours are listed out to 3.28 Å, or to 1.22 times the nearest one's distance if that is more.", "known_errors": "Against measured intrinsic faults in eight fcc metals, three of them from compilations, the median error was 7% (11 mJ/m²) in r²SCAN, 9% in PBEsol and 21% in RPBE. Other stackings weren't checked, nor any hcp metal but Co. Cells half as long again moved 14 faults' energies by 1.2 mJ/m² (0.5%) on average, and at most by 9 (2.5%). A metal's expansion is an estimate, corrected by the finer mesh's stress and a guessed stiffness, and can differ by 0.05 Å from its relaxed structure's.", "fault_energy_mJ_per_m2": {"r2SCAN": 232, "PBEsol": 211, "RPBE": 183, "LDA": 222}, "agreement": "The methods agree on the sign. They span 49, or 23% of their mean size.", "at_the_fault_r2SCAN": {"energy_for_each_cell_of_the_plane_meV": 90.5, "area_of_that_cell_ang2": 6.26, "on_the_coarser_mesh_mJ_per_m2": 228, "expansion_along_the_normal_ang": 0.0, "before_relaxing_mJ_per_m2": 238, "layers_by_cubic_or_hexagonal_stacking": "cccchcchcccc", "nearest_inequivalent_atoms": [{"element": "Rh", "height_ang": -5.49, "stacking": "cubic", "neighbours_ang": "3 Rh at 2.682, 6 Rh at 2.688, 3 Rh at 2.694", "bader_charge_e": 0.01}, {"element": "Rh", "height_ang": -3.29, "stacking": "hexagonal", "neighbours_ang": "6 Rh at 2.688, 6 Rh at 2.694", "bader_charge_e": -0.02}, {"element": "Rh", "height_ang": -1.09, "stacking": "cubic", "neighbours_ang": "3 Rh at 2.676, 6 Rh at 2.688, 3 Rh at 2.694", "bader_charge_e": 0.01}]}, "perfect_crystal_r2SCAN": {"space_group": "Fm-3m (225)", "unstrained_cell_to_which_the_indices_refer": {"a_ang": 3.801, "b_ang": 3.801, "c_ang": 3.801, "alpha": 90.0, "beta": 90.0, "gamma": 90.0}, "bulk_modulus_at_fixed_shape_and_sites_GPa": 281, "atoms": [{"element": "Rh", "neighbours_ang": "12 Rh at 2.688", "bader_charge_e": 0.0}]}, "structure_r2SCAN": {"space_group": "P-3m1 (164)", "cell_ang": [[2.688, 0.0, 0.0], [1.344, 2.328, 0.0], [0.0, 0.0, 26.339]], "atoms_ang": ["Rh 0.000 0.000 -0.002", "Rh 2.688 1.552 2.193", "Rh 1.344 0.776 4.389", "Rh 0.000 0.000 6.576", "Rh 2.688 1.552 8.778", "Rh 0.000 0.000 10.980", "Rh 1.344 0.776 13.160", "Rh 2.688 1.552 15.362", "Rh 1.344 0.776 17.565", "Rh 0.000 0.000 19.752", "Rh 2.688 1.552 21.947", "Rh 1.344 0.776 24.143"]}, "run_times": ["r²SCAN relaxation of the perfect crystal, in the DFT code (1 atoms): 13 s on 8 vCPUs (AMD EPYC).", "r²SCAN relaxation of a fault, with single points of it and of the perfect crystal, in the DFT code (12 atoms): 412 s on 16 vCPUs (AMD EPYC).", "PBEsol search for the perfect crystal's volume, in the DFT code (1 atoms): 7 s on 8 vCPUs (AMD EPYC).", "PBEsol single points on r²SCAN's structures, in the DFT code (12 atoms): 86 s on 16 vCPUs (AMD EPYC).", "RPBE search for the perfect crystal's volume, in the DFT code (1 atoms): 8 s on 8 vCPUs (AMD EPYC).", "RPBE single points on r²SCAN's structures, in the DFT code (12 atoms): 100 s on 16 vCPUs (AMD EPYC).", "LDA search for the perfect crystal's volume, in the DFT code (1 atoms): 5 s on 8 vCPUs (AMD EPYC).", "LDA single points on r²SCAN's structures, in the DFT code (12 atoms): 78 s on 16 vCPUs (AMD EPYC)."]}